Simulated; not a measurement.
{"formula": "Mg3CoO4", "space_group": "Cmmm", "property": "orbital make-up of the electronic states", "method": {"name": "r²SCAN+U (U = 2.3 eV on Co), with Löwdin's projections of the states", "program": "our DFT code", "known_error": "In our tests on eleven compounds of Cr to Ni, VASP's U, which acts on other orbitals than our DFT code's, gave the d states 1 to 9 points more of the valence edge, in one made the lowest empty state another band's, and moved the d states' centre up by up to 0.4 eV and the anion's p down by up to 0.6 in the five where those were compared, while another choice of orbitals often changes a share by 10 to 60% of itself."}, "notes": ["Our DFT code projects the states on free atoms' orbitals, made orthogonal by Löwdin's method, and our own script averages over energy, so counts and shares are approximate.", "A shell's centre is the mean energy of the middle 80% of its filled states, over all its element's atoms, and its marks are the means around their 10% and 90% points. Its count includes its share of the bonds, so a formally empty shell has one too.", "What a shell has below the lowest energy that is counted, as in the 2s bands of N, O and F, is left out, so its count can be short.", "Energies are from the valence-band top, and states are counted down to −12 eV. A shell may have gaps between its marks, so its centre is a mean and needn't be a level. Weight in a distant band can pull a mark far out, and the centre too.", "The U lowers the filled states of the shell that it acts on and raises the empty ones, so these figures depend on its size.", "The shares of the highest filled and the lowest empty state are means over any states that are degenerate with them. Those within 0.3 eV can differ, since a flatter band nearby can outweigh that state.", "The rest of the states lies in shells that aren't named, such as most elements' outer s, or in no orbital, as between the atoms. Most metals' empty p shells aren't projected on, so their neighbours' counts and shares take in part of that weight.", "The remaining notes are on the crystal's structure and ground state.", "In our tests on oxides, the gap in r²SCAN with a U missed measured ones by 0.5 eV on average, and was about as often too wide as too narrow.", "r²SCAN+U can choose the wrong magnetic order, or give one to a crystal that really has none."], "caution": "The crystal's structure or ground state is in some doubt; see the notes after the results.", "structure": {"cell": {"a": 5.959, "b": 8.451, "c": 2.984}, "sites": [["Mg", "2a", 0, 0, 0], ["Mg", "4f", 0.25, 0.25, 0.5], ["Co", "2b", 0.5, 0, 0], ["O", "4h", 0.2455, 0, 0.5], ["O", "4i", 0, 0.2468, 0]], "relaxed_in": "r²SCAN+U (U = 2.3 eV on Co)", "starting_structure": "a calculated one from the Open Quantum Materials Database"}, "values": {"filled_shells": {"Co 3d": {"electrons_per_atom": 7.2, "centre_eV": -2.48, "lower_mark_eV": -5.2, "upper_mark_eV": -0.2}, "O 2p": {"electrons_per_atom": 5.5, "centre_eV": -2.9, "lower_mark_eV": -5.0, "upper_mark_eV": -1.0}}, "shares_within_0.3_eV_of_the_valence_band_top_percent": {"Co 3d": 60, "O 2p": 38, "the rest": 2}, "shares_within_0.3_eV_of_the_conduction_band_bottom_percent": {"Co 3d": 94, "O 2p": 5, "the rest": 2}, "shares_of_the_highest_filled_state_percent": {"O 2p": 53, "Co 3d": 46, "the rest": 1}, "shares_of_the_lowest_empty_state_percent": {"Co 3d": 92, "O 2p": 6, "the rest": 2}}, "ground_state": {"method": "r²SCAN+U", "program": "our DFT code", "energy_above_hull_meV_per_atom": 2, "magnetic_order": "antiferromagnetic"}, "notes_on_the_results": {"notes": ["The remaining notes are on the crystal's structure and ground state.", "The electrons with a U may settle in several states, and this is the lowest that a search found in this cell."]}, "run_times": {"this_property": ["Our DFT code, r²SCAN+U single point with density of states (16 atoms, 135 k-points, 1,330-point k-mesh for the density of states, spin-polarised): 60 s on 16 vCPUs (AMD EPYC)."]}}